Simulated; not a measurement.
{"formula": "ScIn(PO4)2", "space_group": "I-4m2", "property": "elastic stiffness", "method": {"name": "r²SCAN, from the stresses under strains of about 1% with the atoms relaxed, at 0 K", "program": "dft", "known_error": "In our tests of r²SCAN on semiconductors and insulators without moments, the bulk modulus was typically 6% from the measured one (167 crystals), and the shear modulus 4%, mostly too high (57)."}, "notes": ["The constants are the independent ones, in Voigt's notation, with x along a and y in the plane of a and b.", "The first three moduli are a polycrystal's, as Hill's means of Reuss's and Voigt's bounds, and they give the sound speeds and the Debye temperature. The hydrostatic bulk modulus is a single crystal's, in the limit of zero pressure. The minimum conductivity is Cahill's estimate of what vibrations alone would carry in the same solid fully disordered, at high temperature, and isn't the crystal's.", "An elastically stable crystal can still have unstable vibrations.", "The remaining notes are on the crystal's structure and ground state.", "The gap in r²SCAN is typically 20 to 30% too narrow, by our tests."], "structure": {"cell": {"a": 6.642, "c": 5.847}, "sites": [["Sc", "2a", 0, 0, 0], ["In", "2c", 0, 0.5, 0.25], ["P", "2b", 0, 0, 0.5], ["P", "2d", 0, 0.5, 0.75], ["O", "8i", 0.177, 0, 0.6698], ["O", "8i", 0.319, 0, 0.0848]], "relaxed_in": "r²SCAN", "starting_structure": "a calculated one, made by putting other elements into a structure from the Materials Project or the Crystallography Open Database and relaxing it with the learned potential PET-OMat"}, "values": {"bulk_modulus_GPa": 167, "shear_modulus_GPa": 76.9, "young_modulus_GPa": 200, "poisson_ratio": 0.3, "elastically_stable": true, "elastic_constants_GPa": {"C11": 279, "C12": 44.6, "C13": 128, "C33": 416, "C44": 87.6, "C66": 31.2}, "density_g_per_cm3": 4.5, "hydrostatic_bulk_modulus_GPa": 158, "bulk_modulus_bounds_GPa": [158, 175], "shear_modulus_bounds_GPa": [67.7, 86.1], "universal_anisotropy_index": 1.5, "bulk_over_shear_modulus": 2.17, "young_moduli_along_x_y_z_GPa": [239, 239, 314], "linear_compressibilities_along_x_y_z_per_TPa": [2.83, 2.83, 0.65], "longitudinal_sound_speed_km_per_s": 7.73, "transverse_sound_speed_km_per_s": 4.13, "mean_sound_speed_km_per_s": 4.62, "debye_temperature_K": 623, "minimum_lattice_thermal_conductivity_W_per_m_K": 1.8}, "ground_state": {"method": "r²SCAN", "program": "dft", "energy_above_hull_meV_per_atom": 17, "magnetic_order": "none"}, "run_times": {"this_property": ["r²SCAN relaxation in a fixed cell for the elastic constants, 2 runs (12 atoms, 144 k-points, 6 steps): 16 to 17 s each on 16 vCPUs (AMD EPYC).", "r²SCAN relaxation in a fixed cell for the elastic constants, 2 runs (12 atoms, 144 k-points, 4 steps): 29 to 31 s each on 4 vCPUs (AMD EPYC).", "Together these used 13 vCPU-minutes."]}}